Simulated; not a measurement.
{"formula": "AuInTe", "space_group": "P3m1", "property": "orbital make-up of the electronic states", "method": {"name": "r²SCAN+rVV10, with Löwdin's projections of the states", "program": "our DFT code", "known_error": "In our tests on 61 crystals, our DFT code and VASP agreed within 0.05 eV on a centre and 1 point on a share nine times in ten, but another choice of orbitals often changes a share by 10 to 60% of itself, and typically moves a centre by 0.1 eV, or by 0.3 for an early metal's d and 0.7 for a metal's p."}, "notes": ["Our DFT code projects the states on free atoms' orbitals, made orthogonal by Löwdin's method, and our own script averages over energy, so counts and shares are approximate.", "A shell's centre is the mean energy of the middle 80% of its filled states, over all its element's atoms, and its marks are the means around their 10% and 90% points. Its count includes its share of the bonds, so a formally empty shell has one too.", "Energies are from the Fermi level, and states are counted down to −12 eV, or −17 for In 5s, In 5p, Te 5s and Te 5p. A shell may have gaps between its marks, so its centre is a mean and needn't be a level. Weight in a distant band can pull a mark far out, and the centre too.", "Densities of states are of both spins, and are converged to about 5%, except beside narrow peaks and in dips. Those at the Fermi level are averaged over about 0.1 eV, so beside a steep edge they take in its tail.", "The rest of the states lies in shells that aren't named, such as most elements' outer s, or in no orbital, as between the atoms. Most metals' empty p shells aren't projected on, so their neighbours' counts and shares take in part of that weight.", "These states are calculated without spin–orbit coupling, which would split Au 5d, In 5p and Te 5p."], "values": {"filled_shells": {"Au 5d": {"electrons_per_atom": 9.6, "centre_eV": -4.48, "lower_mark_eV": -5.5, "upper_mark_eV": -3.2}, "In 5s": {"electrons_per_atom": 1.4, "centre_eV": -5.11, "lower_mark_eV": -7.8, "upper_mark_eV": -1.3}, "In 5p": {"electrons_per_atom": 1.8, "centre_eV": null, "lower_mark_eV": null, "upper_mark_eV": -0.7}, "Te 5s": {"electrons_per_atom": 1.8, "centre_eV": -11.25, "lower_mark_eV": -12.3, "upper_mark_eV": -5.4}, "Te 5p": {"electrons_per_atom": 4.3, "centre_eV": -2.96, "lower_mark_eV": -6.1, "upper_mark_eV": -0.5}}, "states_at_the_fermi_level_per_eV_per_atom": 0.36, "mean_states_per_eV_per_atom_in_ranges_from_the_fermi_level": {"−1.5 to 0 eV": 0.56, "−0.3 to 0 eV": 0.49, "0 to 0.3 eV": 0.28, "0 to 1.5 eV": 0.29}, "shares_at_the_fermi_level_percent": {"Te 5p": 49, "In 5p": 16, "In 5s": 12, "Au 5d": 9, "Te 5s": 2, "the rest": 11}, "states_at_the_fermi_level_per_eV_per_atom_of_its_element": {"Au 5d": 0.098, "In 5s": 0.13, "In 5p": 0.18, "Te 5s": 0.021, "Te 5p": 0.54}}, "structure": {"cell": {"a": 4.138, "c": 5.005}, "sites": [["Au", "1a", 0, 0, 0], ["In", "1b", "1/3", "2/3", 0.29], ["Te", "1c", "2/3", "1/3", 0.6826]], "relaxed_in": "r²SCAN+rVV10", "starting_structure": "a calculated one from the Alexandria database"}, "ground_state": {"method": "r²SCAN+rVV10", "program": "our DFT code", "energy_above_hull_meV_per_atom": 93, "magnetic_order": "none"}, "notes_on_the_results": {"notes": ["Part of In 5p lies far down, among the s bands, which pull its lower mark down to −10.6 eV, and can pull its centre too, which comes out at −3.85 eV, so neither is given as a value.", "Within 1.5 eV of the Fermi level the density of states, per eV and atom and averaged over about 0.1 eV, is highest (0.60) at −0.75 eV. Within 1.5 eV of the Fermi level it is lowest (0.25) at +0.70 eV."]}, "run_times": {"this_property": ["Our DFT code, r²SCAN+rVV10 single point with density of states (3 atoms, 700 k-points, 4,212-point k-mesh for the density of states): 28 s on 4 vCPUs (Intel Xeon)."]}}